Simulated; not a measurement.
{"formula": "Al2GeO4F2", "space_group": "Pnma", "property": "doping limits", "method": {"name": "r²SCAN supercells of the charged native defects, at one k-point, corrected for their size, and set against HSE06's band edges", "program": "VASP 6.6.1, with our DFT code for the band edges and the permittivity, and pydefect 0.10.1 for the correction", "known_error": "Where two crystals' limits differed by 0.75 eV or more, the one with the lower value had reached the higher measured carrier density in 26 of 26 p-type pairs, mostly against three oxides, and 36 of 47 n-type ones, and in wide gaps the limits can be too hopeful by 0.7 eV or more."}, "notes": ["The limits are from vacancies of Al, Ge, O and F; the vacancy of a whole GeO₄ ion; interstitial Al, Ge, O and F; the antisites F on O, F on Al, F on Ge, O on Al, O on Ge, Al on F, Al on O, Ge on F, Ge on O, Ge on Al, O on F and Al on Ge. Net charges are in brackets, with any spin. With its electrons paired, each is taken at its usual charges, or, if it has none, at growing charges of both signs, up to one that is too great for it, and beyond 4 only as far as its ions' full charges lead. Unpaired electrons are tried where one of those states has a level for them. A listed state needn't be the defect's stable one anywhere in the gap, and at a high charge may include carriers that the host traps beside it. No molecular ion was calculated as an interstitial. The supercell has 72 atoms, and its images lie 9.5 Å apart. There, at one mean-value k-point, away from Γ, VASP relaxed 199 defect structures with PBEsol, and then, with r²SCAN, each defect's best at each charge that it held. A relaxation stops, often at its first step in the second functional, once it is predicted to gain under 4 meV more in the first or 8 meV in the second, and that gain is counted. One that runs out of steps may have up to 50 meV left. The size correction (after Kumagai and Oba) uses a static permittivity of 6.6 to 7.0 by axis.", "A limit is the Fermi level at which the first of these native defects costs nothing, and says nothing of whether a dopant dissolves or is shallow. The growth may be as rich in F as the element is at 0 K, and isn't limited by the hot gas.", "The remaining notes are on the crystal's structure and ground state.", "The gap in r²SCAN is typically 20 to 30% too narrow, by our tests."], "caution": "Some of these results are doubtful; see the notes after them.", "structure": {"cell": {"a": 8.988, "b": 8.529, "c": 4.758}, "sites": [["Al", "8d", 0.131, 0.082, 0.093], ["Ge", "4c", 0.4399, 0.25, 0.9003], ["O", "4c", 0.0345, 0.25, 0.2786], ["O", "4c", 0.2462, 0.25, 0.9563], ["O", "8d", 0.0088, 0.5838, 0.2063], ["F", "8d", 0.249, 0.5534, 0.8959]], "relaxed_in": "r²SCAN", "starting_structure": "a measured one from the Crystallography Open Database"}, "values": {"host_band_gap_eV": 6.47, "p_type_limit_above_valence_band_eV": 1.32, "n_type_limit_below_conduction_band_eV": 1.55, "growth_for_these_limits": "the best for each doping", "are_only_lower_bounds": true}, "ground_state": {"method": "r²SCAN", "program": "our DFT code", "energy_above_hull_meV_per_atom": 0, "magnetic_order": "none"}, "notes_on_the_results": {"notes": ["Aligned by the mean electrostatic potential, HSE06's valence-band top lies 0.92 eV below r²SCAN's, and its conduction-band bottom 0.30 eV above r²SCAN's, whose gap is 5.25 eV with the supercell's settings. The chemical potentials are bounded by the crystal's competing phases, calculated in our DFT code with r²SCAN at 0 K, and by O₂ at 1000 K and 1 bar, with free energies from CODATA and the NIST-JANAF tables. Any lower form of its own formula is ignored.", "p-type limit: 1.32 eV, counted from the valence-band top into the gap. With the Fermi level there, the F vacancy (+) and F on O (+) cost nothing. This is in the growth that favours p-type doping most, with chemical potentials, counted from the elements at 0 K, of −6.62 eV for Al, −3.66 eV for Ge, −1.10 eV for O and −3.02 eV for F, in equilibrium with O₂ gas at 1000 K and 1 bar and solid Al₂O₃ from the Materials Project.", "In that growth, with the Fermi level at the valence-band top, the formation energies, in the order in which the donors would pin it, are −1.32 eV for the F vacancy (+), −1.32 eV for F on O (+), −1.16 eV for Ge on Al (+), −2.25 eV for interstitial Al (3+), −1.42 eV for the O vacancy (2+), −2.36 eV for the GeO₄ vacancy (4+), −1.42 eV for Al on F (4+), −1.03 eV for Al on O (5+), −0.61 eV for Ge on O (4+), 0.00 eV for interstitial Ge (4+), 0.10 eV for Ge on F (3+), 0.24 eV for Ge on F (4+, spin 1/2), 0.31 eV for Ge on O (5+, spin 1/2), 0.33 eV for Ge on F (5+), 0.44 eV for Ge on O (6+), 0.72 eV for Al on O (4+, spin 1/2), 0.73 eV for interstitial Ge (3+, spin 1/2), 0.95 eV for Al on F (3+, spin 1/2), 1.58 eV for Ge on O (3+, spin 1/2), 1.62 eV for the GeO₄ vacancy (3+, spin 1/2), 1.80 eV for Al on O (3+), 1.57 eV for interstitial Al (2+, spin 1/2), 1.74 eV for interstitial Ge (2+), 3.21 eV for Ge on F (2+, spin 1/2), 3.71 eV for Al on F (2+), 2.13 eV for the O vacancy (+, spin 1/2), 4.73 eV for Ge on O (2+), 5.59 eV for Al on O (2+, spin 1/2), 3.06 eV for interstitial F (+), 6.89 eV for O on Ge (2+, spin 1), 6.59 eV for interstitial Ge (+, spin 1/2), 7.09 eV for O on Ge (+, spin 3/2), 7.70 eV for Ge on F (+), 9.30 eV for O on Al (+), 9.56 eV for Al on O (+), 10.07 eV for F on Ge (+, spin 1) and 10.88 eV for F on Al (+, spin 3/2). Where a defect costs more at a greater charge, by these energies it never takes that charge with the Fermi level in the gap. Around the F vacancy (+), its 2 nearest Al (at first 1.82 Å away) move about 0.25 Å outwards.", "n-type limit: 1.55 eV, counted from the conduction-band bottom into the gap. With the Fermi level there, Al on Ge (−) costs nothing. This is in the growth that favours n-type doping most, with chemical potentials, counted from the elements at 0 K, of −4.59 eV for Al, 0.00 eV for Ge, −2.73 eV for O and −3.63 eV for F, in equilibrium with elemental Ge, solid AlF₃ from the Materials Project and solid GeO₂ from the Materials Project.", "In that growth, with the Fermi level at the conduction-band bottom, the formation energies, in the order in which the acceptors would pin it, are −1.55 eV for Al on Ge (−), −0.71 eV for O on F (−), −1.27 eV for the Al vacancy (3−), 1.70 eV for F on Al (4−), 2.23 eV for the Ge vacancy (4−), 0.68 eV for interstitial F (−), 1.41 eV for interstitial O (2−), 4.55 eV for F on Ge (5−), 1.93 eV for the Al vacancy (2−, spin 1/2), 3.03 eV for F on Al (3−, spin 1/2), 1.16 eV for Ge on Al (−), 3.49 eV for the Ge vacancy (3−, spin 1/2), 4.02 eV for O on Al (3−), 5.54 eV for F on Ge (4−, spin 1/2), 7.00 eV for O on Al (5−), 5.74 eV for O on Al (4−, spin 1/2), 6.19 eV for Ge on F (4−, spin 1/2), 6.65 eV for O on Ge (4−), 6.02 eV for Ge on F (3−), 6.43 eV for F on Ge (3−), 8.62 eV for Ge on O (4−), 6.67 eV for O on Ge (3−, spin 1/2), 7.48 eV for Ge on O (3−, spin 1/2), 2.79 eV for the F vacancy (−), 11.22 eV for Al on F (4−), 5.72 eV for F on Al (2−), 5.72 eV for Ge on F (2−, spin 1/2), 6.18 eV for O on Al (2−, spin 1/2), 6.27 eV for Ge on O (2−), 3.54 eV for interstitial O (−, spin 1/2), 11.18 eV for Al on F (3−, spin 1/2), 11.63 eV for Al on O (3−), 8.38 eV for O on Ge (2−), 8.48 eV for F on Ge (2−, spin 1/2), 9.51 eV for Al on F (2−), 11.35 eV for Al on O (2−, spin 1/2), 6.39 eV for Ge on F (−), 6.63 eV for Ge on O (−, spin 1/2), 9.43 eV for O on Al (−), 9.84 eV for F on Al (−, spin 1/2), 10.40 eV for Al on F (−, spin 1/2), 10.75 eV for O on Ge (−, spin 1/2), 11.06 eV for Al on O (−) and 11.46 eV for F on Ge (−, spin 1). Where a defect costs more at a greater charge, by these energies it never takes that charge with the Fermi level in the gap. Al on Ge (−) has 4 O at 1.76 Å, where Ge had 4 O at 1.75 Å.", "HSE06 often falls short in a gap this wide. DD-RSH-CAM, a hybrid whose exact exchange follows the crystal's screening in r²SCAN, puts the band edges 9.1 eV apart, by our DFT code and without spin–orbit coupling. In oxides that is often 0.5 eV or more too wide. With its edges in place of HSE06's, the same defects would give a p-type limit of 3.18 eV and an n-type limit of 2.35 eV. That can't be trusted across so large a difference, but the limits from HSE06 are probably too hopeful.", "F on Al (2+), F on Ge (3+), F on Ge (2+), O on Al (3+), O on Al (2+), O on Ge (4+) and O on Ge (3+) are left out, since each doesn't hold that charge here, and takes electrons from the valence band or from distant atoms. O on Ge (6−) and O on Ge (5−) are left out, since each doesn't hold that charge here, and gives electrons to the conduction band or to distant atoms. Whether a defect holds a charge was tested only in PBEsol or r²SCAN, so a state that is left out might be held with the Fermi level between r²SCAN's band edge and HSE06's."]}, "run_times": {"this_property": ["Our DFT code, r²SCAN single point (36 atoms, 24 k-points): 13 s on 4 vCPUs (AMD EPYC).", "Our DFT code, HSE06 single point (36 atoms, 16 k-points): 64 s on 16 vCPUs (AMD EPYC).", "Our DFT code, r²SCAN single point with band energies (36 atoms, 54 k-points, bands at 4 k-points): 11 s on 16 vCPUs (AMD EPYC).", "Our DFT code, r²SCAN DFPT Γ-point phonons, permittivity and Born charges with their ground state (36 atoms, 24 k-points, further k-points of its own for the field's response): 81 s on 16 vCPUs (AMD EPYC).", "pydefect, finite-size charge corrections, 287 runs: 2 to 3 s each on 4 vCPUs (AMD EPYC), summing to 9.8 min.", "Our DFT code, r²SCAN DFPT permittivity and Born charges with their ground state (36 atoms, 24 k-points, further k-points of its own for the field's response): 22 s on 16 vCPUs (AMD EPYC).", "Our DFT code, RPA@r²SCAN dielectric matrix at one q-point with its ground state (36 atoms, 2 k-points, 1,521 empty bands, 150 eV screening cutoff): 56 s on 16 vCPUs (AMD EPYC).", "Our DFT code, DD-RSH-CAM single point (36 atoms, 16 k-points): 56 s on 16 vCPUs (AMD EPYC).", "Its runs, timed or not, include those on the perfect crystal, and any on an element, but not those behind its hull of competing phases."]}}